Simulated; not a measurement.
{"formula": "CsSb2Cl7", "space_group": "P-1", "property": "relaxed structure and formation energy", "method": {"name": "r²SCAN+rVV10", "program": "dft"}, "notes": ["The values with spin–orbit coupling rest on a further run, with no atom moved. All the others leave it out.", "The hull is built from a list of measured and predicted phases of these elements, in the same method. Most of those were relaxed by a learned potential and then loosely by DFT, which in a few left the potential's cell as it was.", "A label such as Sb1 counts that element's sites, in the structure's order.", "The formation energy is relative to bcc Cs, rhombohedral Sb and Cl₂ molecules.", "The gap of a halide in r²SCAN+rVV10 is typically 25 to 35% too narrow, by our tests."], "caution": "Some of these results are doubtful; see the notes after them.", "values": {"formation_energy_eV_per_atom": -1.385, "energy_above_hull_meV_per_atom": 5, "cohesive_energy_eV_per_atom": 2.94, "band_gap_eV": 3.55, "gap_is_direct": false, "least_direct_gap_eV": 3.63, "density_g_per_cm3": 3.37, "volume_Å3_per_atom": 30.74, "magnetic_order": "none", "formation_energy_with_spin_orbit_eV_per_atom": -1.378, "band_gap_with_spin_orbit_eV": 3.47, "least_direct_gap_with_spin_orbit_eV": 3.56, "dimensions_of_bonding": 3, "is_polar": false, "nearest_neighbours_Å": {"Sb–Cl": 2.42, "Cs–Cl": 3.44}, "neighbours": {"Cs": "10 Cl at 3.44 to 3.81 Å [1 more Cl at 4.22 Å]", "Sb1": "6 Cl (3 at 2.42 to 2.47 and 3 at 2.91 to 3.21 Å) [1 more Cl at 3.58 Å]", "Sb2": "5 Cl (4 at 2.42 to 2.63 and 1 at 3.19 Å) [1 more Cl at 3.32 Å]", "Cl1 and Cl5": "1 Sb at 2.42 Å and 1 Cs at 3.52 to 3.66 Å", "Cl2": "2 Sb at 2.47 and 3.21 Å (106° apart) and 2 Cs at 3.55 and 3.60 Å", "Cl3": "2 Sb at 2.63 and 2.91 Å (112° apart) and 1 Cs at 3.44 Å", "Cl4 and Cl6": "2 Sb (1 at 2.43 to 2.61 and 1 at 3.01 to 3.19 Å) (Sb–Cl–Sb 106 to 112°) and 1 Cs at 3.50 to 3.72 Å", "Cl7": "1 Sb at 2.47 Å and 3 Cs (1 at 3.46, 1 at 3.80 and 1 at 3.81 Å)"}, "lowest_mixture_of_other_formulas": [{"formula": "CsSb4Cl13", "space_group": "I-4", "share_of_atoms": 0.72, "formation_energy_eV_per_atom": -1.262, "structure_is_by_analogy": true}, {"formula": "Cs3Sb2Cl9", "space_group": "P-3m1", "share_of_atoms": 0.28, "formation_energy_eV_per_atom": -1.716, "structure_is_from": "the Materials Project"}], "energy_above_that_mixture_meV_per_atom": 5}, "structure": {"cell": {"a": 6.913, "b": 9.14, "c": 10.586, "alpha": 78.6, "beta": 75.57, "gamma": 73.34}, "sites": [["Cs", "2i", 0.0844, 0.1693, 0.1583], ["Sb", "2i", 0.2876, 0.6387, 0.161], ["Sb", "2i", 0.4641, 0.2633, 0.5], ["Cl", "2i", 0.0801, 0.2493, 0.8059], ["Cl", "2i", 0.2528, 0.5015, 0.9918], ["Cl", "2i", 0.1832, 0.385, 0.3553], ["Cl", "2i", 0.2338, 0.8327, 0.3729], ["Cl", "2i", 0.3652, 0.9284, 0.6464], ["Cl", "2i", 0.3393, 0.5633, 0.6421], ["Cl", "2i", 0.3475, 0.8578, 0.9915]], "relaxed_in": "r²SCAN+rVV10", "before_relaxation": {"source": "a guess, made by putting other elements into another crystal's structure, and relaxing or resizing it with learned potentials", "space_group": "P-1", "cell": {"a": 7.291, "b": 9.226, "c": 10.986, "alpha": 76.87, "beta": 74.94, "gamma": 72.64}, "sites": [["Cs", "2i", 0.0769, 0.1744, 0.1442], ["Sb", "2i", 0.3077, 0.637, 0.1507], ["Sb", "2i", 0.4827, 0.2535, 0.497], ["Cl", "2i", 0.0457, 0.2662, 0.7988], ["Cl", "2i", 0.26, 0.5023, 0.9892], ["Cl", "2i", 0.2745, 0.3322, 0.3259], ["Cl", "2i", 0.2933, 0.8318, 0.3257], ["Cl", "2i", 0.2954, 0.9554, 0.6088], ["Cl", "2i", 0.3167, 0.5749, 0.6279], ["Cl", "2i", 0.3434, 0.8578, 0.9828]]}}, "notes_on_the_results": {"notes": ["DFT reaches this structure both by itself and after a learned potential has taken the relaxation's first steps. No distortion of lower symmetry was looked for, except any that an order of spins or orbitals brings, so the crystal may be unstable against one.", "The crystal's relaxation moved far from the starting structure.", "Through its 6 Cl, Sb1 shares an edge with 1 Sb, and corners with 2 Sb (Sb–Cl–Sb 112°). Through its 5 Cl, Sb2 shares an edge with 1 Sb, and corners with 2 Sb (Sb–Cl–Sb 112°). That count leaves out Cs.", "No moments survive from a start with parallel spins.", "The band gap is indirect, from the zone-boundary point k = (0.5, 0.5, 0.5) to the zone-boundary point k = (0.5, 0, 0). The least direct gap lies at the zone-boundary point k = (0.5, 0.5, 0.5). Here k is in the reciprocal axes of the conventional cell."], "on_the_method": {"known_error": "On compounds with a large volume per atom in our tests, it missed measured formation enthalpies by 0.06 eV per atom and volumes by 1.7% on average. Its competing phases and elements may have used any of our builds. Put on one zero, their energies agreed within 0.13 meV per atom in nine of ten, but about one magnetic run in fifty ended in another state."}}, "run_times": {"relaxation_and_ground_state": ["The learned potential PET-MAD, first guess at the structure, which DFT may not use (20 atoms): 19 s on 4 vCPUs (AMD EPYC).", "r²SCAN+rVV10 single point, 3 runs (20 atoms): from 9 s (18 k-points, spin-polarised) to 27 s (72 k-points) on 16 vCPUs, summing to 47 s.", "r²SCAN+rVV10 single point (20 atoms, 12 k-points): 12 s on 4 vCPUs (Intel Xeon).", "r²SCAN+rVV10 relaxation, 2 runs (20 atoms, 9 steps): 19 s (18 k-points) and 20 s (12 k-points) on 16 vCPUs (Intel Xeon).", "r²SCAN+rVV10 single point with band energies, 2 runs (20 atoms, 18 k-points): 13 s (bands at 77 k-points) and 31 s (bands at 45 k-points) on 16 vCPUs.", "r²SCAN+rVV10+SOC single point with band energies (20 atoms, 12 k-points, bands at 13 k-points): 31 s on 16 vCPUs (Intel Xeon).", "Together these used 45 vCPU-minutes."]}}